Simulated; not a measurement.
{"material": "Rh on ZnO(10-10)", "family": "contacts to zinc oxide and gallium oxide", "design": {"semiconductor": "ZnO", "face": "(10-10)", "contact": "Rh"}, "name": "Rh on ZnO(10-10)", "semiconductor": "ZnO", "semiconductor_face": "(10-10)", "contact": "Rh", "contact_structure": "fcc", "contact_space_group": "Fm-3m", "spin": "none, so any magnetic order is left out", "terminating_element": null, "segregated_element": null, "method": "Periodic cells of alternating semiconductor and contact, each with two interfaces and its own orientation of the contact, which takes the strain. The learned potential PET-MAD chose each cell's endings and arrangement. Our DFT code then relaxed all but the semiconductor's middle in r²SCAN (PAW, 480 eV). A barrier joins r²SCAN's Fermi level to the bulk's HSE06 band edges through the electrostatic potential in that middle, with spin–orbit coupling in the valence edge. It and the interface energy are means of the cell's two interfaces. The interface energy is against the bulk semiconductor and the strained contact, whose strain energy is the learned potential's, at the chemical potentials given, which are in the middle of any range that is left free, and against the pure element for any added atoms. That with no reservoir has each cell at the potentials that favour it least, of those that the two crystals allow. A relaxation has settled once its forces are under 0.12 eV/Å and the next step promises under 0.03 eV, or once they are under 0.35 eV/Å and two steps have gained under 0.03 eV.", "check_against_measurements": {"summary": "This method failed its comparison with measurements on such contacts. Against published electron barriers of 28 contacts on ZnO and β-Ga₂O₃, it was 0.57 eV off (root mean square), and 0.28 eV too low on average. The difference between two contacts was 0.75 eV off, which is worse than the 0.25 eV of predicting none, as it makes barriers vary with the metal far more than measured ones do. Compounds and interface energies are unchecked. That comparison came before the search was made to favour stoichiometric faces, and a rerun of most of its cases was still worse than predicting none. The calculated gaps of ZnO and β-Ga₂O₃ are only 2.50 and 4.19 eV, against a measured 3.35 (as quoted in Allen's thesis, University of Canterbury, 2008) and 4.88 (as quoted by Mock et al., Physical Review B 96, 245205, 2017), so hole barriers are probably too low. So these values are this method's, and aren't known to be a real contact's.", "properties": {}}, "notes": ["every interface is clean and at 0 K; the search lets the outer 3 to 4 Å of each crystal mix, which for a reactive metal can take up most or all of the contact, as that may be only 11 Å thick", "the search is short and can miss the lowest arrangement, and the barriers have no image lowering or band bending", "the k-mesh is shifted to leave out the zone's centre, so states at a band's very edge aren't sampled; a negative barrier means that the Fermi level lies in the band, and its size is rough", "VASP supplied the band edges' small steps from the k-mesh to the true extrema, and the spin–orbit shift", "in choosing the cells, any more or less O than a stoichiometric face has was priced at whichever end of the semiconductor's range of chemical potentials favours it least"], "caution": "Some of these results are doubtful; see the notes after them.", "electron_barrier_eV": 0.4, "hole_barrier_eV": 2.1, "hse06_band_gap_eV": 2.5, "interface_energy_J_per_m2": 2.03, "interface_energy_with_no_reservoir_J_per_m2": 2.03, "values_are": "means over the cells", "cells_without_a_result": 0, "barrier_standard_error_eV": 0.19, "barrier_standard_error_is": "from the 0.27 eV by which such a contact's cells usually scatter", "chemical_potentials_against_the_elements_eV": {"Zn": -1.64, "O": -1.64, "Rh": 0.0}, "cells": [{"contact_face": "(100)", "contact_strains_percent": [2.6, -2.1], "area_angstrom2": 50.8, "formula": "O48Rh49Zn48", "electron_barrier_eV": 0.34, "hole_barrier_eV": 2.16, "interface_energy_J_per_m2": 2.05, "k_mesh": [4, 4, 1], "largest_force_eV_per_angstrom": 0.054, "relaxation_settled": true, "thickest_mixed_layer_angstrom": 0.0, "contact_atoms": 49, "contact_atoms_over_3.6_angstrom_from_the_semiconductors": 35, "structure_from_the_learned_potential": {"lattice_angstrom": [[3.239, 5.226, 0.0], [-6.478, 5.226, 0.0], [0.476, 1.859, 35.961]], "species": ["Rh", "Rh", "Rh", "Rh", "Rh", "Rh", "Rh", "Rh", "Rh", "Rh", "Rh", "Rh", "Rh", "Rh", "Zn", "Zn", "O", "O", "O", "Zn", "Zn", "Zn", "Zn", "O", "O", "O", "O", "O", "Zn", "O", "Zn", "Zn", "O", "O", "O", "Zn", "Zn", "Zn", "Zn", "O", "Zn", "O", "Zn", "O", "Zn", "O", "Zn", "O", "Zn", "O", "Zn", "O", "Zn", "O", "Zn", "O", "Zn", "O", "Zn", "O", "Zn", "O", "Zn", "O", "Zn", "O", "Zn", "O", "Zn", "O", "Zn", "O", "Zn", "O", "Zn", "O", "Zn", "O", "Zn", "O", "Zn", "O", "Zn", "O", "Zn", "O", "Zn", "Zn", "Zn", "O", "O", "O", "Zn", "Zn", "O", "Zn", "O", "O", "O", "O", "O", "Zn", "Zn", "Zn", "Zn", "O", "O", "O", "Zn", "Zn", "Rh", "Rh", "Rh", "Rh", "Rh", "Rh", "Rh", "Rh", "Rh", "Rh", "Rh", "Rh", "Rh", "Rh", "Rh", "Rh", "Rh", "Rh", "Rh", "Rh", "Rh", "Rh", "Rh", "Rh", "Rh", "Rh", "Rh", "Rh", "Rh", "Rh", "Rh", "Rh", "Rh", "Rh", "Rh"], "cartesian_positions_angstrom": [[1.976, 4.926, -14.212], [-3.118, 7.912, -14.186], [-0.329, 3.443, -14.182], [-5.414, 6.434, -14.181], [0.564, 7.172, -14.168], [-1.726, 5.697, -14.167], [-3.993, 4.187, -14.157], [-2.662, 9.794, -12.432], [0.13, 5.306, -12.407], [-0.815, 1.525, -12.38], [-3.574, 6.037, -12.356], [-2.169, 3.762, -12.282], [1.506, 3.036, -12.28], [-1.3, 7.535, -12.204], [-1.587, 5.455, -10.32], [1.678, 5.28, -10.309], [-1.601, 8.431, -10.288], [-1.668, 3.424, -10.26], [1.607, 3.281, -10.232], [-4.822, 5.26, -10.215], [-0.062, 2.632, -9.423], [-3.241, 7.845, -9.364], [-3.198, 2.64, -9.329], [0.056, 5.896, -9.296], [0.024, 0.648, -9.288], [-3.222, 5.876, -9.268], [-0.017, 3.226, -7.526], [-3.239, 8.469, -7.497], [0.003, 5.206, -7.45], [-3.242, 3.246, -7.467], [-3.24, 10.448, -7.418], [-3.227, 5.22, -7.406], [-1.603, 5.859, -6.523], [1.615, 5.852, -6.524], [-4.856, 5.864, -6.523], [-4.873, 7.844, -6.562], [-1.615, 2.605, -6.539], [-1.627, 7.837, -6.538], [-1.618, 5.227, -4.653], [-1.618, 3.246, -4.678], [-4.858, 5.23, -4.654], [-1.621, 8.475, -4.676], [1.618, 5.224, -4.653], [1.618, 3.242, -4.689], [-3.239, 2.62, -3.74], [0.0, 5.866, -3.74], [-3.239, 7.846, -3.74], [-3.239, 5.866, -3.74], [0.0, 2.62, -3.74], [0.0, 0.64, -3.74], [0.0, 5.233, -1.87], [0.0, 3.253, -1.87], [-3.239, 5.233, -1.87], [-3.239, 3.253, -1.87], [0.0, 0.008, -1.87], [-3.239, 8.479, -1.87], [-1.619, 2.62, -0.935], [1.619, 5.866, -0.935], [-1.619, 7.846, -0.935], [-1.619, 5.866, -0.935], [1.619, 2.62, -0.935], [-4.858, 5.866, -0.935], [1.619, 5.233, 0.935], [1.619, 3.253, 0.935], [-1.619, 5.233, 0.935], [-1.619, 3.253, 0.935], [-4.858, 5.233, 0.935], [-1.619, 8.479, 0.935], [0.0, 2.62, 1.87], [0.0, 0.64, 1.87], [-3.239, 2.62, 1.87], [0.0, 5.866, 1.87], [-3.239, 7.846, 1.87], [-3.239, 5.866, 1.87], [0.0, 0.008, 3.74], [-3.239, 8.479, 3.74], [0.0, 5.233, 3.74], [0.0, 3.253, 3.74], [-3.239, 5.233, 3.74], [-3.239, 3.253, 3.74], [1.622, 2.615, 4.654], [-4.857, 5.86, 4.678], [-1.619, 2.619, 4.654], [1.618, 5.863, 4.675], [-1.62, 7.838, 4.654], [-1.621, 5.856, 4.688], [-4.854, 5.222, 6.541], [1.613, 5.227, 6.538], [-1.633, 5.235, 6.562], [-1.614, 3.255, 6.522], [1.639, 3.25, 6.522], [-1.621, 8.469, 6.524], [0.015, 2.612, 7.407], [0.003, 7.84, 7.417], [-0.003, 0.638, 7.469], [-3.233, 7.824, 7.451], [0.001, 5.861, 7.496], [-3.254, 5.844, 7.527], [0.023, 3.271, 9.268], [-3.209, 3.268, 9.285], [-3.178, 8.516, 9.295], [-6.437, 5.26, 9.332], [0.002, 5.24, 9.364], [-3.299, 5.252, 9.425], [-1.578, 2.662, 10.215], [-1.628, 5.9, 10.232], [-4.904, 6.046, 10.259], [1.64, 5.827, 10.295], [-1.553, 7.9, 10.305], [1.659, 2.851, 10.321], [1.95, 4.919, 12.201], [-1.719, 5.648, 12.275], [-5.389, 6.371, 12.279], [-0.321, 3.42, 12.357], [-4.039, 4.133, 12.38], [-3.095, 7.92, 12.408], [0.592, 7.18, 12.43], [-0.743, 1.568, 14.158], [1.526, 3.078, 14.166], [-2.66, 9.782, 14.168], [-2.162, 3.816, 14.181], [-3.555, 6.05, 14.182], [0.132, 5.293, 14.185], [-1.25, 7.531, 14.211], [-5.418, 6.405, 16.082], [-0.325, 3.422, 16.078], [-1.714, 5.67, 16.075], [-3.111, 7.912, 16.083], [1.988, 4.927, 16.07], [0.602, 7.157, 16.089], [-4.025, 4.176, 16.074], [1.52, 3.049, 17.986], [0.136, 5.288, 17.98], [-1.255, 7.532, 17.98], [-2.644, 9.767, 17.981], [-0.791, 1.558, 17.976], [-2.181, 3.797, 17.982], [-3.563, 6.037, 17.979], [1.988, 4.922, 19.886], [0.591, 7.164, 19.877], [-4.024, 4.181, 19.89], [-5.415, 6.41, 19.871], [-0.324, 3.43, 19.885], [-1.717, 5.658, 19.88], [-3.1, 7.902, 19.882]]}, "structure_relaxed_in_r2scan": {"lattice_angstrom": [[3.239, 5.226, 0.0], [-6.478, 5.226, 0.0], [0.477, 1.846, 35.985]], "species": ["Rh", "Rh", "Rh", "Rh", "Rh", "Rh", "Rh", "Rh", "Rh", "Rh", "Rh", "Rh", "Rh", "Rh", "Zn", "Zn", "O", "O", "O", "Zn", "Zn", "Zn", "Zn", "O", "O", "O", "O", "O", "Zn", "O", "Zn", "Zn", "O", "O", "O", "Zn", "Zn", "Zn", "Zn", "O", "Zn", "O", "Zn", "O", "Zn", "O", "Zn", "O", "Zn", "O", "Zn", "O", "Zn", "O", "Zn", "O", "Zn", "O", "Zn", "O", "Zn", "O", "Zn", "O", "Zn", "O", "Zn", "O", "Zn", "O", "Zn", "O", "Zn", "O", "Zn", "O", "Zn", "O", "Zn", "O", "Zn", "O", "Zn", "O", "Zn", "O", "Zn", "Zn", "Zn", "O", "O", "O", "Zn", "Zn", "O", "Zn", "O", "O", "O", "O", "O", "Zn", "Zn", "Zn", "Zn", "O", "O", "O", "Zn", "Zn", "Rh", "Rh", "Rh", "Rh", "Rh", "Rh", "Rh", "Rh", "Rh", "Rh", "Rh", "Rh", "Rh", "Rh", "Rh", "Rh", "Rh", "Rh", "Rh", "Rh", "Rh", "Rh", "Rh", "Rh", "Rh", "Rh", "Rh", "Rh", "Rh", "Rh", "Rh", "Rh", "Rh", "Rh", "Rh"], "cartesian_positions_angstrom": [[1.968, 4.926, -14.21], [-3.11, 7.92, -14.208], [-0.318, 3.44, -14.203], [-5.41, 6.431, -14.188], [0.577, 7.19, -14.191], [-1.732, 5.687, -14.176], [-4.012, 4.183, -14.183], [-2.66, 9.797, -12.426], [0.132, 5.315, -12.432], [-0.813, 1.55, -12.395], [-3.58, 6.049, -12.386], [-2.164, 3.789, -12.291], [1.512, 3.059, -12.272], [-1.309, 7.526, -12.222], [-1.579, 5.462, -10.345], [1.681, 5.296, -10.33], [-1.622, 8.452, -10.31], [-1.667, 3.4, -10.278], [1.611, 3.29, -10.208], [-4.806, 5.291, -10.227], [-0.056, 2.643, -9.41], [-3.239, 7.856, -9.345], [-3.215, 2.652, -9.346], [0.052, 5.906, -9.3], [0.027, 0.658, -9.29], [-3.204, 5.886, -9.263], [-0.019, 3.239, -7.51], [-3.237, 8.483, -7.475], [0.003, 5.218, -7.464], [-3.245, 3.252, -7.47], [-3.239, 10.461, -7.433], [-3.224, 5.225, -7.415], [-1.602, 5.864, -6.518], [1.615, 5.859, -6.522], [-4.854, 5.871, -6.522], [-4.872, 7.85, -6.559], [-1.621, 2.61, -6.542], [-1.623, 7.84, -6.535], [-1.617, 5.227, -4.656], [-1.619, 3.248, -4.676], [-4.858, 5.232, -4.659], [-1.62, 8.479, -4.67], [1.619, 5.226, -4.659], [1.617, 3.246, -4.682], [-3.239, 2.62, -3.74], [0.0, 5.866, -3.74], [-3.239, 7.846, -3.74], [-3.239, 5.866, -3.74], [0.0, 2.62, -3.74], [0.0, 0.64, -3.74], [0.0, 5.233, -1.87], [0.0, 3.253, -1.87], [-3.239, 5.233, -1.87], [-3.239, 3.253, -1.87], [0.0, 0.008, -1.87], [-3.239, 8.479, -1.87], [-1.619, 2.62, -0.935], [1.619, 5.866, -0.935], [-1.619, 7.846, -0.935], [-1.619, 5.866, -0.935], [1.619, 2.62, -0.935], [-4.858, 5.866, -0.935], [1.619, 5.233, 0.935], [1.619, 3.253, 0.935], [-1.619, 5.233, 0.935], [-1.619, 3.253, 0.935], [-4.858, 5.233, 0.935], [-1.619, 8.479, 0.935], [0.0, 2.62, 1.87], [0.0, 0.64, 1.87], [-3.239, 2.62, 1.87], [0.0, 5.866, 1.87], [-3.239, 7.846, 1.87], [-3.239, 5.866, 1.87], [0.0, 0.008, 3.74], [-3.239, 8.479, 3.74], [0.0, 5.233, 3.74], [0.0, 3.253, 3.74], [-3.239, 5.233, 3.74], [-3.239, 3.253, 3.74], [1.622, 2.615, 4.656], [-4.859, 5.862, 4.676], [-1.62, 2.621, 4.659], [1.619, 5.868, 4.669], [-1.62, 7.841, 4.66], [-1.621, 5.862, 4.682], [-4.864, 5.232, 6.546], [1.614, 5.233, 6.534], [-1.634, 5.245, 6.56], [-1.614, 3.266, 6.52], [1.636, 3.258, 6.517], [-1.626, 8.48, 6.522], [0.014, 2.621, 7.416], [-0.001, 7.859, 7.429], [-0.013, 0.649, 7.474], [-3.237, 7.841, 7.465], [0.002, 5.882, 7.475], [-3.258, 5.863, 7.508], [0.037, 3.296, 9.261], [-3.212, 3.288, 9.284], [-3.189, 8.538, 9.299], [-6.473, 5.282, 9.355], [0.001, 5.264, 9.347], [-3.301, 5.272, 9.41], [-1.566, 2.715, 10.222], [-1.632, 5.92, 10.208], [-4.915, 6.043, 10.253], [1.601, 5.87, 10.339], [-1.557, 7.926, 10.323], [1.66, 2.862, 10.348], [1.956, 4.888, 12.233], [-1.718, 5.643, 12.268], [-5.376, 6.377, 12.278], [-0.318, 3.417, 12.385], [-4.043, 4.138, 12.408], [-3.088, 7.906, 12.43], [0.59, 7.159, 12.401], [-0.761, 1.549, 14.174], [1.528, 3.061, 14.174], [-2.649, 9.779, 14.194], [-2.151, 3.793, 14.178], [-3.553, 6.033, 14.195], [0.13, 5.285, 14.21], [-1.246, 7.516, 14.21], [-5.415, 6.398, 16.09], [-0.316, 3.415, 16.089], [-1.713, 5.659, 16.083], [-3.1, 7.909, 16.095], [1.99, 4.914, 16.086], [0.611, 7.156, 16.102], [-4.017, 4.164, 16.087], [1.523, 3.037, 17.999], [0.141, 5.283, 17.99], [-1.239, 7.532, 17.986], [-2.646, 9.757, 17.997], [-0.772, 1.558, 17.986], [-2.184, 3.784, 17.995], [-3.551, 6.032, 17.98], [1.995, 4.912, 19.902], [0.6, 7.159, 19.891], [-4.017, 4.171, 19.898], [-5.41, 6.408, 19.878], [-0.321, 3.416, 19.89], [-1.709, 5.657, 19.888], [-3.095, 7.893, 19.888]]}}, {"contact_face": "(111)", "contact_strains_percent": [4.4, -2.8], "area_angstrom2": 50.8, "formula": "O48Rh56Zn48", "electron_barrier_eV": 0.47, "hole_barrier_eV": 2.03, "interface_energy_J_per_m2": 2.02, "k_mesh": [6, 4, 1], "largest_force_eV_per_angstrom": 0.088, "relaxation_settled": true, "thickest_mixed_layer_angstrom": 0.0, "contact_atoms": 56, "contact_atoms_over_3.6_angstrom_from_the_semiconductors": 40, "structure_from_the_learned_potential": {"lattice_angstrom": [[0.0, 5.226, 0.0], [-9.716, 0.0, 0.0], [-2.26, -1.292, 37.913]], "species": ["Rh", "Rh", "Rh", "Rh", "Rh", "Rh", "Rh", "Rh", "Rh", "Rh", "Rh", "Rh", "Rh", "Rh", "Rh", "Rh", "O", "O", "Zn", "O", "Zn", "Zn", "Zn", "Zn", "Zn", "O", "O", "O", "O", "O", "O", "Zn", "Zn", "Zn", "O", "O", "O", "Zn", "Zn", "Zn", "Zn", "O", "Zn", "O", "Zn", "O", "Zn", "O", "Zn", "O", "Zn", "O", "Zn", "O", "Zn", "O", "Zn", "O", "Zn", "O", "Zn", "O", "Zn", "O", "Zn", "O", "Zn", "O", "Zn", "O", "Zn", "O", "Zn", "O", "Zn", "O", "Zn", "O", "Zn", "O", "Zn", "O", "Zn", "O", "Zn", "O", "Zn", "O", "Zn", "Zn", "Zn", "O", "O", "O", "Zn", "Zn", "O", "O", "Zn", "O", "O", "O", "O", "Zn", "Zn", "Zn", "Zn", "Zn", "O", "Zn", "O", "O", "Rh", "Rh", "Rh", "Rh", "Rh", "Rh", "Rh", "Rh", "Rh", "Rh", "Rh", "Rh", "Rh", "Rh", "Rh", "Rh", "Rh", "Rh", "Rh", "Rh", "Rh", "Rh", "Rh", "Rh", "Rh", "Rh", "Rh", "Rh", "Rh", "Rh", "Rh", "Rh", "Rh", "Rh", "Rh", "Rh", "Rh", "Rh", "Rh", "Rh"], "cartesian_positions_angstrom": [[-7.314, 3.715, -14.615], [-7.313, 1.11, -14.606], [-4.89, 2.397, -14.603], [-4.855, 5.015, -14.591], [-2.397, 1.134, -14.605], [-9.681, 5.01, -14.591], [-0.074, 2.432, -14.567], [-2.528, 3.718, -14.552], [-1.571, 5.057, -12.572], [-3.981, 1.102, -12.494], [-6.452, 2.389, -12.498], [-6.475, 5.034, -12.479], [-8.915, 1.096, -12.48], [-8.824, 3.693, -12.367], [-4.12, 3.682, -12.341], [-1.644, 2.461, -12.255], [-8.19, 3.335, -10.29], [-4.777, 3.366, -10.274], [-4.883, 0.125, -10.266], [-1.618, 3.17, -10.259], [-8.078, 0.092, -10.242], [-1.627, 5.196, -10.122], [-6.481, 2.708, -9.496], [-3.248, 2.592, -9.333], [-9.713, 2.578, -9.33], [-6.482, 0.728, -9.3], [-3.249, 0.624, -9.265], [-9.715, 0.61, -9.263], [-6.48, 3.26, -7.568], [-3.238, 3.228, -7.47], [-9.719, 3.223, -7.47], [-6.478, 5.235, -7.448], [-3.254, 5.202, -7.394], [-9.707, 5.196, -7.389], [-1.622, 0.618, -6.516], [-8.086, 0.637, -6.52], [-4.873, 0.64, -6.519], [-4.888, 2.621, -6.563], [-8.069, 2.618, -6.562], [-1.621, 2.596, -6.528], [-4.86, 0.002, -4.652], [-4.861, 3.247, -4.69], [-1.62, -0.003, -4.644], [-1.619, 3.245, -4.671], [-8.095, 0.001, -4.652], [-8.094, 3.246, -4.69], [-6.478, 2.62, -3.74], [-6.478, 0.64, -3.74], [-3.239, 2.62, -3.74], [-3.239, 0.64, -3.74], [0.0, 2.62, -3.74], [0.0, 0.64, -3.74], [-3.239, 0.008, -1.87], [-3.239, 3.253, -1.87], [0.0, 0.008, -1.87], [0.0, 3.253, -1.87], [-6.478, 0.008, -1.87], [-6.478, 3.253, -1.87], [-4.858, 2.62, -0.935], [-4.858, 0.64, -0.935], [-1.619, 2.62, -0.935], [-1.619, 0.64, -0.935], [-8.097, 2.62, -0.935], [-8.097, 0.64, -0.935], [-1.619, 0.008, 0.935], [-1.619, 3.253, 0.935], [-8.097, 0.008, 0.935], [-8.097, 3.253, 0.935], [-4.858, 0.008, 0.935], [-4.858, 3.253, 0.935], [-3.239, 2.62, 1.87], [-3.239, 0.64, 1.87], [0.0, 2.62, 1.87], [0.0, 0.64, 1.87], [-6.478, 2.62, 1.87], [-6.478, 0.64, 1.87], [0.0, 0.008, 3.74], [0.0, 3.253, 3.74], [-6.478, 0.008, 3.74], [-6.478, 3.253, 3.74], [-3.239, 0.008, 3.74], [-3.239, 3.253, 3.74], [-1.619, 2.612, 4.645], [-1.62, 0.634, 4.67], [-8.095, 2.616, 4.653], [-8.094, 0.635, 4.69], [-4.86, 2.616, 4.653], [-4.862, 0.634, 4.69], [-1.619, 5.214, 6.529], [-4.888, 5.237, 6.563], [-8.068, 5.239, 6.564], [-4.87, 3.256, 6.52], [-8.082, 3.258, 6.519], [-1.617, 3.237, 6.515], [-3.248, 2.591, 7.391], [-9.702, 2.597, 7.394], [-3.237, 0.617, 7.471], [-9.718, 0.623, 7.47], [-6.477, 2.63, 7.45], [-6.476, 0.654, 7.57], [-3.242, 3.234, 9.262], [-9.708, 3.248, 9.263], [-6.474, 3.352, 9.299], [-3.245, 5.202, 9.332], [-9.709, 5.216, 9.334], [-6.477, 0.106, 9.499], [-1.612, 2.598, 10.125], [-4.879, 2.717, 10.243], [-1.623, 0.568, 10.261], [-8.073, 2.753, 10.268], [-8.182, 0.766, 10.278], [-4.766, 0.732, 10.294], [-1.597, 5.089, 12.25], [-8.832, 1.08, 12.341], [-4.131, 1.089, 12.365], [-4.039, 3.719, 12.481], [-6.481, 2.434, 12.479], [-6.501, 5.014, 12.497], [-8.971, 3.726, 12.496], [-1.667, 2.458, 12.573], [-0.71, 1.115, 14.549], [-3.162, 5.056, 14.565], [-3.273, 2.409, 14.591], [-8.099, 2.414, 14.593], [-0.839, 3.756, 14.606], [-8.063, 5.022, 14.603], [-5.641, 3.736, 14.606], [-5.641, 1.113, 14.616], [-2.372, 1.127, 16.753], [-2.379, 3.741, 16.773], [-9.658, 5.033, 16.764], [-7.232, 1.115, 16.764], [-9.67, 2.415, 16.763], [-7.234, 3.726, 16.762], [-4.786, 5.036, 16.758], [-4.811, 2.423, 16.775], [-1.533, 5.038, 18.957], [-1.54, 2.424, 18.95], [-8.819, 3.73, 18.951], [-6.384, 5.035, 18.954], [-8.826, 1.117, 18.962], [-6.4, 2.425, 18.958], [-3.964, 3.731, 18.962], [-3.96, 1.119, 18.954], [-0.688, 3.73, 21.136], [-0.712, 1.118, 21.154], [-7.986, 2.422, 21.149], [-5.551, 3.723, 21.15], [-7.977, 5.035, 21.148], [-5.552, 1.114, 21.146], [-3.127, 2.436, 21.157], [-3.12, 5.049, 21.138]]}, "structure_relaxed_in_r2scan": {"lattice_angstrom": [[0.0, 5.226, 0.0], [-9.716, 0.0, 0.0], [-2.243, -1.301, 37.929]], "species": ["Rh", "Rh", "Rh", "Rh", "Rh", "Rh", "Rh", "Rh", "Rh", "Rh", "Rh", "Rh", "Rh", "Rh", "Rh", "Rh", "O", "O", "Zn", "O", "Zn", "Zn", "Zn", "Zn", "Zn", "O", "O", "O", "O", "O", "O", "Zn", "Zn", "Zn", "O", "O", "O", "Zn", "Zn", "Zn", "Zn", "O", "Zn", "O", "Zn", "O", "Zn", "O", "Zn", "O", "Zn", "O", "Zn", "O", "Zn", "O", "Zn", "O", "Zn", "O", "Zn", "O", "Zn", "O", "Zn", "O", "Zn", "O", "Zn", "O", "Zn", "O", "Zn", "O", "Zn", "O", "Zn", "O", "Zn", "O", "Zn", "O", "Zn", "O", "Zn", "O", "Zn", "O", "Zn", "Zn", "Zn", "O", "O", "O", "Zn", "Zn", "O", "O", "Zn", "O", "O", "O", "O", "Zn", "Zn", "Zn", "Zn", "Zn", "O", "Zn", "O", "O", "Rh", "Rh", "Rh", "Rh", "Rh", "Rh", "Rh", "Rh", "Rh", "Rh", "Rh", "Rh", "Rh", "Rh", "Rh", "Rh", "Rh", "Rh", "Rh", "Rh", "Rh", "Rh", "Rh", "Rh", "Rh", "Rh", "Rh", "Rh", "Rh", "Rh", "Rh", "Rh", "Rh", "Rh", "Rh", "Rh", "Rh", "Rh", "Rh", "Rh"], "cartesian_positions_angstrom": [[-7.3, 3.72, -14.636], [-7.311, 1.114, -14.634], [-4.874, 2.422, -14.628], [-4.859, 5.031, -14.602], [-2.426, 1.151, -14.611], [-9.687, 5.018, -14.607], [-0.042, 2.427, -14.586], [-2.479, 3.74, -14.573], [-1.571, 5.088, -12.58], [-4.005, 1.106, -12.503], [-6.461, 2.413, -12.502], [-6.467, 5.05, -12.496], [-8.907, 1.111, -12.5], [-8.826, 3.698, -12.38], [-4.123, 3.69, -12.371], [-1.632, 2.488, -12.293], [-8.177, 3.34, -10.276], [-4.785, 3.354, -10.262], [-4.887, 0.116, -10.286], [-1.622, 3.178, -10.259], [-8.081, 0.099, -10.274], [-1.633, 5.2, -10.12], [-6.48, 2.701, -9.475], [-3.25, 2.597, -9.337], [-9.713, 2.59, -9.341], [-6.485, 0.726, -9.29], [-3.261, 0.63, -9.255], [-9.711, 0.623, -9.257], [-6.48, 3.264, -7.542], [-3.237, 3.235, -7.454], [-9.72, 3.232, -7.458], [-6.48, 5.241, -7.462], [-3.257, 5.207, -7.406], [-9.705, 5.204, -7.407], [-1.622, 0.622, -6.512], [-8.087, 0.642, -6.512], [-4.875, 0.644, -6.511], [-4.885, 2.622, -6.564], [-8.075, 2.62, -6.564], [-1.62, 2.599, -6.532], [-4.86, 0.0, -4.658], [-4.862, 3.247, -4.68], [-1.619, -0.004, -4.653], [-1.619, 3.246, -4.662], [-8.095, 0.0, -4.659], [-8.094, 3.246, -4.68], [-6.478, 2.62, -3.74], [-6.478, 0.64, -3.74], [-3.239, 2.62, -3.74], [-3.239, 0.64, -3.74], [0.0, 2.62, -3.74], [0.0, 0.64, -3.74], [-3.239, 0.008, -1.87], [-3.239, 3.253, -1.87], [0.0, 0.008, -1.87], [0.0, 3.253, -1.87], [-6.478, 0.008, -1.87], [-6.478, 3.253, -1.87], [-4.858, 2.62, -0.935], [-4.858, 0.64, -0.935], [-1.619, 2.62, -0.935], [-1.619, 0.64, -0.935], [-8.097, 2.62, -0.935], [-8.097, 0.64, -0.935], [-1.619, 0.008, 0.935], [-1.619, 3.253, 0.935], [-8.097, 0.008, 0.935], [-8.097, 3.253, 0.935], [-4.858, 0.008, 0.935], [-4.858, 3.253, 0.935], [-3.239, 2.62, 1.87], [-3.239, 0.64, 1.87], [0.0, 2.62, 1.87], [0.0, 0.64, 1.87], [-6.478, 2.62, 1.87], [-6.478, 0.64, 1.87], [0.0, 0.008, 3.74], [0.0, 3.253, 3.74], [-6.478, 0.008, 3.74], [-6.478, 3.253, 3.74], [-3.239, 0.008, 3.74], [-3.239, 3.253, 3.74], [-1.619, 2.61, 4.653], [-1.619, 0.634, 4.662], [-8.095, 2.614, 4.658], [-8.094, 0.635, 4.68], [-4.86, 2.614, 4.659], [-4.862, 0.634, 4.68], [-1.619, 5.214, 6.531], [-4.881, 5.235, 6.563], [-8.072, 5.237, 6.564], [-4.87, 3.258, 6.512], [-8.081, 3.259, 6.51], [-1.618, 3.238, 6.511], [-3.252, 2.594, 7.406], [-9.699, 2.597, 7.405], [-3.235, 0.622, 7.456], [-9.718, 0.625, 7.454], [-6.477, 2.632, 7.461], [-6.476, 0.655, 7.541], [-3.246, 3.24, 9.254], [-9.696, 3.246, 9.252], [-6.475, 3.343, 9.289], [-3.242, 5.207, 9.338], [-9.707, 5.213, 9.337], [-6.475, 0.093, 9.473], [-1.608, 2.59, 10.119], [-4.877, 2.719, 10.272], [-1.618, 0.567, 10.26], [-8.072, 2.732, 10.284], [-8.17, 0.744, 10.263], [-4.779, 0.734, 10.266], [-1.602, 5.104, 12.292], [-8.84, 1.076, 12.367], [-4.14, 1.084, 12.367], [-4.056, 3.724, 12.501], [-6.488, 2.444, 12.49], [-6.496, 5.032, 12.502], [-8.958, 3.721, 12.502], [-1.676, 2.482, 12.576], [-0.767, 1.137, 14.573], [-3.205, 5.044, 14.578], [-3.272, 2.407, 14.609], [-8.101, 2.425, 14.605], [-0.821, 3.773, 14.601], [-8.089, 5.041, 14.616], [-5.651, 3.733, 14.634], [-5.661, 1.115, 14.631], [-2.37, 1.128, 16.758], [-2.367, 3.74, 16.778], [-9.661, 5.038, 16.765], [-7.239, 1.124, 16.781], [-9.664, 2.429, 16.78], [-7.227, 3.736, 16.78], [-4.789, 5.04, 16.772], [-4.799, 2.429, 16.79], [-1.528, 5.042, 18.955], [-1.541, 2.431, 18.956], [-8.817, 3.73, 18.958], [-6.378, 5.036, 18.963], [-8.826, 1.119, 18.957], [-6.394, 2.424, 18.97], [-3.959, 3.734, 18.973], [-3.958, 1.122, 18.964], [-0.69, 3.732, 21.143], [-0.702, 1.119, 21.144], [-7.97, 2.432, 21.149], [-5.544, 3.732, 21.155], [-7.983, 5.041, 21.136], [-5.545, 1.116, 21.152], [-3.117, 2.436, 21.169], [-3.123, 5.044, 21.142]]}}], "notes_on_the_results": {"notes": ["at electron barriers under 0.37 eV the Fermi level is inside r²SCAN's own conduction band, whose electrons may hold the barrier up"]}, "run_times": ["structure search with the learned potential PET-MAD, 4 runs (140 to 198 atoms): 556 to 721 s each on 16 vCPUs (AMD EPYC, Intel Xeon).", "r²SCAN relaxation in our DFT code, 2 runs (145 to 152 atoms): 203 to 227 s each on 16 vCPUs (AMD EPYC).", "r²SCAN single point in our DFT code (145 atoms): 387 s on 16 vCPUs (AMD EPYC).", "r²SCAN single point in our DFT code (152 atoms): 275 s on 16 vCPUs (AMD EPYC)."]}